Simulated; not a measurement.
{"formula": "Mo5Si3", "space_group": "I4/mcm", "property": "relaxed structure and ground state", "method": {"name": "RPBE", "program": "dft", "in_general": "The crystal is relaxed with density functional theory in a plane-wave PAW code, using RPBE, a GGA functional, with spin. DFT starts from a learned potential's guess (PET-MAD or PET-OMat) where that lies near the starting structure, and from the starting structure too where the guess goes far. A few collinear magnetic orders are tried wherever a moment survives, and the relaxation keeps the starting symmetry unless such an order lowers it. All this is at 0 K, for perfectly ordered crystals, without zero-point energy, spin–orbit coupling, a Hubbard U or long-range dispersion forces."}, "values": {"volume_Å3_per_atom": 14.6, "density_g_per_cm3": 8.02, "formation_energy_eV_per_atom": -0.381, "band_gap_eV": 0.0, "magnetic_order": "none"}, "structure": {"cell": {"a": 9.726, "c": 4.94}, "sites": [["Mo", "4b", 0, 0.5, 0.25], ["Mo", "16k", 0.0769, 0.2242, 0], ["Si", "4a", 0, 0, 0.25], ["Si", "8h", 0.1672, 0.6672, 0]], "relaxed_in": "RPBE", "starting_structure": "a measured one from the Crystallography Open Database", "before_relaxation": {"space_group": "I4/mcm", "cell": {"a": 9.62, "c": 4.9}, "sites": [["Mo", "4b", 0, 0.5, 0.25], ["Mo", "16k", 0.074, 0.223, 0], ["Si", "4a", 0, 0, 0.25], ["Si", "8h", 0.17, 0.67, 0]]}}, "measured": ["Measured at an unlisted temperature: a = 9.620 Å and c = 4.900 Å (Acta Chemica Scandinavica 9, 1107, 1955; COD 1537674). The relaxed volume is 3.0% larger. In the measured cell, the relaxed fractional coordinates put every atom within 0.04 Å of its measured place."], "notes_on_the_results": {"notes": ["Relaxed Mo₅Si₃: space group I4/mcm, 16 atoms in the primitive cell, 14.60 Å³ per atom, 8.02 g/cm³", "Neighbours: Mo1 has 10 Mo (2 at 2.47 and 8 at 3.05 Å) and 4 Si at 2.61 Å. Mo2 has 6 Si at 2.55 to 2.83 Å and 9 Mo at 2.74 to 3.26 Å. Si1 has 2 Si at 2.47 Å and 8 Mo at 2.62 Å. Si2 has 10 Mo at 2.55 to 2.83 Å.", "Formation energy: −0.381 eV per atom, from bcc Mo (space group Im-3m) and Si (space group Fd-3m).", "Magnetism: no moments. No lower state came from starting with parallel spins.", "Band gap (RPBE): none, so it is a metal. The density of states at the Fermi level, averaged over about 0.1 eV, is 0.56 per eV per atom."]}, "run_times": {"this_calculation": ["The learned potential PET-MAD, first guess at the structure, which DFT may not use (16 atoms): 11 s on 4 vCPUs (AMD EPYC).", "RPBE single point, 5 runs (16 atoms): from 6 s (160 k-points, light settings) to 10 s (360 k-points) on 4 vCPUs (AMD EPYC), summing to 42 s.", "RPBE relaxation (16 atoms, 160 k-points, 5 steps): 20 s on 4 vCPUs (AMD EPYC).", "RPBE single point with band energies (16 atoms, 180 k-points, bands at 129 k-points): 12 s on 16 vCPUs (AMD EPYC).", "Together these used 8.1 vCPU-minutes."]}}